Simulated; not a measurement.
{"formula": "TlMgSbI6", "space_group": "P312", "property": "electric field gradients and quadrupole couplings", "method": {"name": "r²SCAN+rVV10", "program": "dft", "known_error": "In our tests on 74 crystals, 83 quadrupole couplings of various elements lay typically 10% from the measured ones, and within 25% four times in five, though small ones can be far off."}, "notes": ["The gradients are for atoms at rest. Vzz is the tensor's principal value of largest size. A coupling is the size of eQVzz/h, for the isotope's tabulated quadrupole moment Q (Stone, IAEA, INDC(NDS)-0833, 2021).", "Spin–orbit coupling is left out, which can move the gradients at and beside Tl, Sb and I. In our tests it moved some heavy elements' by next to nothing, and Bi's in Bi₂Se₃ by over half.", "We haven't compared a gradient at Tl with measurement, so the known error doesn't cover it.", "The remaining notes are on the crystal's structure and ground state.", "Without spin–orbit coupling, the gap in r²SCAN+rVV10 of a halide of Tl or Pb is typically about 10% too narrow.", "With spin–orbit coupling a gap in r²SCAN+rVV10 is usually too narrow, so it needn't be nearer the real one than the gap without."], "caution": "Some of these results are doubtful; see the notes after them.", "values": {"sites": {"Tl": {"Vzz_1e21_V_per_m2": -1.67, "asymmetry": 0.0}, "Mg": {"Vzz_1e21_V_per_m2": -0.055, "asymmetry": 0.0, "isotope": "25Mg", "quadrupole_coupling_size_MHz": 0.263, "highest_NQR_line_MHz": 0.079}, "Sb": {"Vzz_1e21_V_per_m2": -0.32, "asymmetry": 0.0, "isotope": "121Sb", "quadrupole_coupling_size_MHz": 4.23, "highest_NQR_line_MHz": 1.27}, "I": {"Vzz_1e21_V_per_m2": 32.6, "asymmetry": 0.95, "Vzz_axis": "towards a neighbouring Sb", "isotope": "127I", "quadrupole_coupling_size_MHz": 543, "highest_NQR_line_MHz": 145}}}, "structure": {"cell": {"a": 7.609, "c": 7.414}, "sites": [["Tl", "1a", 0, 0, 0], ["Mg", "1d", "1/3", "2/3", 0.5], ["Sb", "1f", "2/3", "1/3", 0.5], ["I", "6l", 0.0106, 0.3714, 0.733]], "relaxed_in": "r²SCAN+rVV10", "starting_structure": "a calculated one from the Alexandria database"}, "ground_state": {"method": "r²SCAN+rVV10", "program": "dft", "energy_above_hull_meV_per_atom": 42, "magnetic_order": "none"}, "notes_on_the_results": {"notes": ["By Löwdin's projections, I's p orbital along the axis of Vzz holds 1.60 electrons, and the two across it 1.88 each on average. These counts move charge from anions to cations, so they compare only between sites with like neighbours, and to about 0.03 electron. In our tests such counts followed large changes of a gradient, but not always those of about 10%.", "Where the asymmetry is near 1, Vzz's sign and axis say little."]}, "run_times": {"this_property": ["r²SCAN+rVV10 single point with electric field gradients (9 atoms, 5×5×5 k-mesh): 36 s on 4 vCPUs (Intel Xeon).", "r²SCAN+rVV10 single point (9 atoms, 5×5×5 k-mesh): 32 s on 4 vCPUs (Intel Xeon).", "Together these used 4.5 vCPU-minutes."]}}